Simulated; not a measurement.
{"title": "Y dissolved in Nb", "series": ["Guests in Nb, on the host's site", "Y in elemental metals, on the host's site"], "method": "Plane-wave PAW DFT in our DFT code, in a neutral periodic cell of the ideal crystal, of fixed size, at 0 K, with no zero-point energy or spin–orbit coupling. The learned potential PET-OMat-S 1.0 proposed starting structures, and gives none of the values. r²SCAN relaxed them with quicker settings: a 2×2×2 k-mesh, a smearing of 0.2 eV, coarser grids, larger cores for a host's late metals, and plane waves that fade out around 390 eV. r²SCAN's energies are single points at those structures, on a 5×5×5 mesh (interpolated from a coarser one) with that cutoff at 390 eV and a search for lower electronic and magnetic states, and are extrapolated from a smearing of 0.1 eV to none. PBEsol, RPBE and optB86b-vdW gave single points on the coarse mesh, with spin only where r²SCAN has moments and with those structures stretched to each one's own lattice, and take r²SCAN's correction for the mesh.", "definitions": "A solution energy is that of putting one guest atom in the crystal, and is positive where that costs energy. The guest comes from hexagonal close-packed Y. A removed host atom joins the host. A relaxation volume is by how much the defect would swell a free crystal, from the cell's pressure. The strain energy is roughly what that swelling would take off the solution energy, and hasn't been taken off. A route's highest saddle includes the making of any vacancy, and so is its activation energy in equilibrium, along its easiest direction. Routes and sites that aren't listed aren't compared, and may be lower.", "known_errors": "These solution energies haven't been checked against measurements. In metals, solutes' activation energies by vacancies were on average 6% off the measured ones, and their differences 74%. That misses our mark for the differences. In tests, a final mesh 1.6 times as dense moved 9 solution energies by 0.03 eV on average (0.9% of their size, and 0.06 eV at most). Cells of twice the size moved 15 solution energies by 0.05 eV on average (1.4% of their size, and 0.19 eV at most). VASP in our DFT code's place moved 9 solution energies by 0.01 eV on average (0.3% of their size, and 0.03 eV at most).", "host": {"name": "Nb", "structure": "body-centred cubic", "space_group": "Im-3m (229)", "r²SCAN lattice constants, Å": [3.304, 3.304, 3.304], "r²SCAN bulk modulus, GPa": 175, "supercell": "108 sites, at least 14.02 Å from their images"}, "sites": {"on the Nb site": {"solution energy, eV": {"r²SCAN": 1.56, "PBEsol": 1.5, "RPBE": 1.51, "optB86b-vdW": 1.44}, "agreement": "r²SCAN, PBEsol, RPBE and optB86b-vdW put it from 1.44 to 1.56 eV, a spread of 8% of r²SCAN's value.", "in r²SCAN": {"guest's nearest atoms' distances, Å": {"Nb": [3.0, 3.0, 3.0, 3.0, 3.0, 3.0, 3.0, 3.0, 3.33, 3.34, 3.34, 3.34, 3.34, 3.34]}, "guest's Bader charge, e": 1.14, "guest's Bader volume, Å³": 15.2, "guest's moment, μB": 0.0, "relaxation volume, Å³": 9.5, "those distances in the perfect crystal, Å": {"Nb": [2.86, 2.86, 2.86, 2.86, 2.86, 2.86, 2.86, 2.86, 3.3, 3.3, 3.3, 3.3, 3.3, 3.3]}, "guest's distance from the site, Å": 0.0, "largest move of a host atom, Å": 0.14, "strain energy of the fixed cell, eV": 0.03, "atoms around the guest (x y z from it, Å)": "Nb -1.73 1.73 -1.73; Nb 1.73 -1.73 1.73; Nb -1.73 -1.73 -1.73; Nb -1.73 -1.73 1.73; Nb 1.73 -1.73 -1.73; Nb -1.72 1.73 1.73; Nb 1.73 1.73 1.73; Nb 1.73 1.73 -1.73; Nb 0.00 -3.33 0.00; Nb -3.34 0.00 0.00; Nb 3.34 0.00 0.00; Nb 0.00 0.00 -3.34; Nb 0.00 0.00 3.34; Nb 0.00 3.34 0.00"}}}, "compared": {"each route's highest saddle over the guest on its lowest site, eV": {"by vacancies": {"r²SCAN": 2.74, "PBEsol": 2.85, "RPBE": 2.57, "optB86b-vdW": 2.79}}}, "run_times": ["r²SCAN relaxation of the perfect supercell, in our DFT code (108 atoms): 98 s on 16 vCPUs (AMD EPYC).", "r²SCAN single points at the full cutoff, on the fine mesh with a search for lower electronic states, and on the coarse mesh, in our DFT code (108 atoms): 810 s on 16 vCPUs (AMD EPYC).", "single points in PBEsol, RPBE, optB86b-vdW, in our DFT code (108 atoms): 197 s on 8 vCPUs (AMD EPYC).", "relaxations of a reference crystal or molecule in each functional, in our DFT code, 4 runs (1 to 2 atoms): 5 to 22 s each on 8 vCPUs (AMD EPYC, Intel Xeon).", "a search for single sites' forms with the learned potential PET-OMat-S 1.0, which only proposes structures (108 atoms): 36 s on 4 vCPUs (AMD EPYC).", "r²SCAN relaxations of one site, in our DFT code (108 atoms): 144 s on 8 vCPUs (AMD EPYC 9755).", "r²SCAN single points at the full cutoff, on the fine mesh with a search for lower electronic states, and on the coarse mesh, in our DFT code (108 atoms): 42 s on one H100.", "single points in PBEsol, RPBE, optB86b-vdW, in our DFT code (108 atoms): 19 s on one H100."]}